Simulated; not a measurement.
{"series": "W adatoms at a close-packed step of metals' fcc (100) faces", "what_changes": "the substrate's metal", "about": "These values are gathered from the members' own records, and the series may have further members that aren't given here. A pair of members is compared in the methods that have both. The methods disagree on it if two put it in opposite orders, each by more than any stated margin, and it's otherwise too close to tell if one is within that margin. Signs are counted likewise. A percentage is null where the mean size is within the margin. Agreement between methods doesn't show that they're right.", "quantities": [{"quantity": "adsorption energy at the step's foot, in eV", "methods_and_checks": ["Plane-wave PAW in the DFT code. Sites and paths were searched on a learned potential that was corrected to each member's first method, and were converged in every semilocal one, while any hybrid's values are single points. The steps lie only four to six rows apart, and wider terraces weren't tried. That, the slab's thinness and its k-mesh can each move a small value by a large part of itself. An adsorption energy is from the clean slab and the free atom, and is negative where the atom binds. Against 26 measured adsorption energies of metal atoms, nearly all on metals, r²SCAN+rVV10's median error is 26% (0.53 eV; always guessing the measured median gives 15%), and it binds too strongly in 21. That misses our mark of 10%."], "members": [{"member": "Al(100)", "note": "Its own record lists a doubt, and the adatom is only metastable on the surface.", "r²SCAN+rVV10": -5.176, "PBEsol": -6.207, "RPBE": -4.997}, {"member": "Cu(100)", "note": "Its own record lists a doubt, and the adatom is only metastable on the surface.", "r²SCAN+rVV10": -4.313, "PBEsol": -5.001, "RPBE": -3.65}, {"member": "Rh(100)", "note": "Its own record lists a doubt, and the adatom is only metastable on the surface.", "PBEsol": -8.79, "r²SCAN+rVV10": -7.951, "RPBE": -7.237}, {"member": "Pd(100)", "note": "Its own record lists a doubt, and the adatom is only metastable on the surface.", "PBEsol": -8.111, "r²SCAN+rVV10": -7.024, "RPBE": -6.549}, {"member": "Ag(100)", "note": "Its own record lists a doubt, and the adatom is only metastable on the surface.", "r²SCAN+rVV10": -3.228, "PBEsol": -3.784, "RPBE": -2.564}, {"member": "Ir(100)", "note": "Its own record lists a doubt, and the adatom is only metastable on the surface.", "r²SCAN+rVV10": -8.456, "PBEsol": -9.178, "RPBE": -7.643}, {"member": "Pt(100)", "note": "Its own record lists a doubt, and the adatom is only metastable on the surface.", "r²SCAN+rVV10": -8.055, "PBEsol": -8.793, "RPBE": -7.312}, {"member": "Au(100)", "note": "Its own record lists a doubt, and the adatom is only metastable on the surface.", "r²SCAN+rVV10": -4.357, "PBEsol": -5.066}], "agreement": {"margin": 0.02, "all methods": {"on_each_member's_sign": {"agree": 8, "disagree": 0}, "on_each_pair's_order": {"agree": 27, "disagree": 0, "too_close_to_tell": 1}}, "PBEsol against r²SCAN+rVV10": {"on_each_member's_sign": {"agree": 8, "disagree": 0}, "on_each_pair's_order": {"agree": 27, "disagree": 0, "too_close_to_tell": 1}, "mean_difference": -0.796, "mean_absolute_difference_as_percent_of_the_mean_size": 13.1, "mean_absolute_difference_in_changes_between_members_as_percent_of_their_mean_size": 8.6}, "RPBE against r²SCAN+rVV10": {"on_each_member's_sign": {"agree": 7, "disagree": 0}, "on_each_pair's_order": {"agree": 21, "disagree": 0}, "mean_difference": 0.607, "mean_absolute_difference_as_percent_of_the_mean_size": 9.6, "mean_absolute_difference_in_changes_between_members_as_percent_of_their_mean_size": 9.6}}}, {"quantity": "barrier for hopping along the step's foot, in eV", "methods_and_checks": ["Plane-wave PAW in the DFT code. Sites and paths were searched on a learned potential that was corrected to each member's first method, and were converged in every semilocal one, while any hybrid's values are single points. The steps lie only four to six rows apart, and wider terraces weren't tried. That, the slab's thinness and its k-mesh can each move a small value by a large part of itself. A barrier for hopping is the highest saddle on the lowest route that was found from the adatom's lowest site to a copy of it, less that site's energy. Against 5 measured barriers along steps, r²SCAN+rVV10's median error is 35% (0.27 eV), and against 10 measured Ehrlich–Schwoebel barriers it is 0.15 eV (120% of their mean size), with 0.68 eV the worst. PBEsol's are 39% and 136%, and RPBE's 30% and 98%. Always guessing the median measured value would err by 18% and 0.05 eV (44%), so both miss our marks. It was noticed afterwards that one measured descent probably counts from a trap at the step's brink. Counted so, r²SCAN+rVV10's median error falls to 0.10 eV (85%), which still misses. Real steps have kinks, at which descent can be easier."], "members": [{"member": "Cu(100)", "note": "Its own record lists a doubt, and the adatom is only metastable on the surface.", "r²SCAN+rVV10": 0.416, "PBEsol": 0.482, "RPBE": 0.405}, {"member": "Rh(100)", "note": "Its own record lists a doubt, and the adatom is only metastable on the surface.", "PBEsol": 1.061, "r²SCAN+rVV10": 1.06, "RPBE": 0.974}, {"member": "Pd(100)", "note": "Its own record lists a doubt, and the adatom is only metastable on the surface.", "PBEsol": 1.161, "r²SCAN+rVV10": 1.188, "RPBE": 1.185}, {"member": "Ag(100)", "note": "Its own record lists a doubt, and the adatom is only metastable on the surface.", "r²SCAN+rVV10": 0.409, "PBEsol": 0.518, "RPBE": 0.383}, {"member": "Ir(100)", "note": "Its own record lists a doubt, and the adatom is only metastable on the surface.", "r²SCAN+rVV10": 1.285, "PBEsol": 1.254, "RPBE": 1.186}, {"member": "Pt(100)", "note": "Its own record lists a doubt, and the adatom is only metastable on the surface.", "r²SCAN+rVV10": 1.196, "PBEsol": 1.2, "RPBE": 1.099}, {"member": "Au(100)", "note": "Its own record lists a doubt, and the adatom is only metastable on the surface.", "r²SCAN+rVV10": 0.7}], "agreement": {"margin": 0.02, "all methods": {"on_each_member's_sign": {"agree": 6, "disagree": 0}, "on_each_pair's_order": {"agree": 12, "disagree": 2, "too_close_to_tell": 1}}, "PBEsol against r²SCAN+rVV10": {"on_each_member's_sign": {"agree": 6, "disagree": 0}, "on_each_pair's_order": {"agree": 13, "disagree": 0, "too_close_to_tell": 2}, "mean_difference": 0.0203, "mean_absolute_difference_as_percent_of_the_mean_size": 4.3, "mean_absolute_difference_in_changes_between_members_as_percent_of_their_mean_size": 14.3}, "RPBE against r²SCAN+rVV10": {"on_each_member's_sign": {"agree": 6, "disagree": 0}, "on_each_pair's_order": {"agree": 12, "disagree": 0, "too_close_to_tell": 3}, "mean_difference": -0.0537, "mean_absolute_difference_as_percent_of_the_mean_size": 5.8, "mean_absolute_difference_in_changes_between_members_as_percent_of_their_mean_size": 11.7}}}, {"quantity": "energy at the step's foot, from the terrace, in eV", "methods_and_checks": ["Plane-wave PAW in the DFT code. Sites and paths were searched on a learned potential that was corrected to each member's first method, and were converged in every semilocal one, while any hybrid's values are single points. The steps lie only four to six rows apart, and wider terraces weren't tried. That, the slab's thinness and its k-mesh can each move a small value by a large part of itself. It is negative where the step's foot binds the adatom more strongly than the terrace does. It wasn't checked against measurements."], "members": [{"member": "Cu(100)", "note": "Its own record lists a doubt, and the adatom is only metastable on the surface.", "r²SCAN+rVV10": -0.766, "PBEsol": -0.815, "RPBE": -0.625}, {"member": "Rh(100)", "note": "Its own record lists a doubt, and the adatom is only metastable on the surface.", "PBEsol": -0.444, "r²SCAN+rVV10": -0.413, "RPBE": -0.338}, {"member": "Ag(100)", "note": "Its own record lists a doubt, and the adatom is only metastable on the surface.", "r²SCAN+rVV10": -0.525, "PBEsol": -0.576, "RPBE": -0.389}, {"member": "Ir(100)", "note": "Its own record lists a doubt, and the adatom is only metastable on the surface.", "r²SCAN+rVV10": -0.301, "PBEsol": -0.333, "RPBE": -0.209}], "agreement": {"margin": 0.02, "all methods": {"on_each_member's_sign": {"agree": 4, "disagree": 0}, "on_each_pair's_order": {"agree": 6, "disagree": 0}}, "PBEsol against r²SCAN+rVV10": {"on_each_member's_sign": {"agree": 4, "disagree": 0}, "on_each_pair's_order": {"agree": 6, "disagree": 0}, "mean_difference": -0.0407, "mean_absolute_difference_as_percent_of_the_mean_size": 8.1, "mean_absolute_difference_in_changes_between_members_as_percent_of_their_mean_size": 5.1}, "RPBE against r²SCAN+rVV10": {"on_each_member's_sign": {"agree": 4, "disagree": 0}, "on_each_pair's_order": {"agree": 6, "disagree": 0}, "mean_difference": 0.111, "mean_absolute_difference_as_percent_of_the_mean_size": 22.1, "mean_absolute_difference_in_changes_between_members_as_percent_of_their_mean_size": 16.1}}}, {"quantity": "Ehrlich–Schwoebel barrier, by a hop, in eV", "methods_and_checks": ["Plane-wave PAW in the DFT code. Sites and paths were searched on a learned potential that was corrected to each member's first method, and were converged in every semilocal one, while any hybrid's values are single points. The steps lie only four to six rows apart, and wider terraces weren't tried. That, the slab's thinness and its k-mesh can each move a small value by a large part of itself. An Ehrlich–Schwoebel barrier is the descent's saddle less that of the terrace's hop. Against 5 measured barriers along steps, r²SCAN+rVV10's median error is 35% (0.27 eV), and against 10 measured Ehrlich–Schwoebel barriers it is 0.15 eV (120% of their mean size), with 0.68 eV the worst. PBEsol's are 39% and 136%, and RPBE's 30% and 98%. Always guessing the median measured value would err by 18% and 0.05 eV (44%), so both miss our marks. It was noticed afterwards that one measured descent probably counts from a trap at the step's brink. Counted so, r²SCAN+rVV10's median error falls to 0.10 eV (85%), which still misses. Real steps have kinks, at which descent can be easier."], "members": [{"member": "Rh(100)", "note": "Its own record lists a doubt, and the adatom is only metastable on the surface.", "PBEsol": 0.92, "r²SCAN+rVV10": 0.851, "RPBE": 0.735}, {"member": "Ir(100)", "note": "Its own record lists a doubt, and the adatom is only metastable on the surface.", "r²SCAN+rVV10": 0.67, "PBEsol": 0.775, "RPBE": 0.586}], "agreement": {"margin": 0.02, "all methods": {"on_each_member's_sign": {"agree": 2, "disagree": 0}, "on_each_pair's_order": {"agree": 1, "disagree": 0}}, "r²SCAN+rVV10 against PBEsol": {"on_each_member's_sign": {"agree": 2, "disagree": 0}, "on_each_pair's_order": {"agree": 1, "disagree": 0}, "mean_difference": -0.087, "mean_absolute_difference_as_percent_of_the_mean_size": 10.3, "mean_absolute_difference_in_changes_between_members_as_percent_of_their_mean_size": 24.8}, "RPBE against PBEsol": {"on_each_member's_sign": {"agree": 2, "disagree": 0}, "on_each_pair's_order": {"agree": 1, "disagree": 0}, "mean_difference": -0.187, "mean_absolute_difference_as_percent_of_the_mean_size": 22.1, "mean_absolute_difference_in_changes_between_members_as_percent_of_their_mean_size": 2.8}}}, {"quantity": "Ehrlich–Schwoebel barrier, by exchange, in eV", "methods_and_checks": ["Plane-wave PAW in the DFT code. Sites and paths were searched on a learned potential that was corrected to each member's first method, and were converged in every semilocal one, while any hybrid's values are single points. The steps lie only four to six rows apart, and wider terraces weren't tried. That, the slab's thinness and its k-mesh can each move a small value by a large part of itself. An Ehrlich–Schwoebel barrier is the descent's saddle less that of the terrace's hop. Against 5 measured barriers along steps, r²SCAN+rVV10's median error is 35% (0.27 eV), and against 10 measured Ehrlich–Schwoebel barriers it is 0.15 eV (120% of their mean size), with 0.68 eV the worst. PBEsol's are 39% and 136%, and RPBE's 30% and 98%. Always guessing the median measured value would err by 18% and 0.05 eV (44%), so both miss our marks. It was noticed afterwards that one measured descent probably counts from a trap at the step's brink. Counted so, r²SCAN+rVV10's median error falls to 0.10 eV (85%), which still misses. Real steps have kinks, at which descent can be easier."], "members": [{"member": "Rh(100)", "note": "Its own record lists a doubt, and the adatom is only metastable on the surface.", "PBEsol": -0.825, "r²SCAN+rVV10": -0.927, "RPBE": -0.915}, {"member": "Ir(100)", "note": "Its own record lists a doubt, and the adatom is only metastable on the surface.", "r²SCAN+rVV10": -0.316, "PBEsol": -0.236, "RPBE": -0.319}], "agreement": {"margin": 0.02, "all methods": {"on_each_member's_sign": {"agree": 2, "disagree": 0}, "on_each_pair's_order": {"agree": 1, "disagree": 0}}, "r²SCAN+rVV10 against PBEsol": {"on_each_member's_sign": {"agree": 2, "disagree": 0}, "on_each_pair's_order": {"agree": 1, "disagree": 0}, "mean_difference": -0.091, "mean_absolute_difference_as_percent_of_the_mean_size": 17.2, "mean_absolute_difference_in_changes_between_members_as_percent_of_their_mean_size": 3.7}, "RPBE against PBEsol": {"on_each_member's_sign": {"agree": 2, "disagree": 0}, "on_each_pair's_order": {"agree": 1, "disagree": 0}, "mean_difference": -0.0865, "mean_absolute_difference_as_percent_of_the_mean_size": 16.3, "mean_absolute_difference_in_changes_between_members_as_percent_of_their_mean_size": 1.2}}}]}